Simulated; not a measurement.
{"subject": "A step of wet etching: the Si–O bond of SiF₃–OSO₂OH, attacked in water by HF, with 3 further water molecules", "context": "The cluster is a free molecule that stands for one site of SiO₂ in sulfuric acid, with no lattice to hold it. The etchant is met in dilute HF. Clusters and etchants are crossed systematically, so this needn't be a workable etch, and one step's rate isn't a film's etch rate.", "cluster_smiles": "O=S(=O)(O)[O:2][Si:1](F)(F)F", "etchant_smiles": "[FH:3]", "numbered_atoms": "1 is the centre, 2 leaves it, and 3 or an atom like it attacks. Protons on N, O, S and halogens are free to move, so the names are of the starting forms.", "total_charge": 0, "method": {"search": "A learned potential (OrbMol-v2), with a correction for the solvent that we fitted to DFT, searched at random for the complexes, intermediates and saddles, with protons passing directly or by way of the other molecules. It kept only paths on which the named etchant breaks the named bond, though a water may bind the centre too, and which leave the cluster's other bonds whole. So an attack by another of the molecules, on another bond or on a capping group may be faster. Most of that search ran on a quicker network that we taught to copy the potential, which then refined the lowest. All structures are closed shells, so no path by way of radicals, or of the solid's own electrons and holes, was searched.", "structures_and_vibrations": "B3LYP-D4 in PySCF, in a C-PCM continuum of water with SMD's radii (but at least 2 Å for metals), then converged the lowest candidates, followed each saddle downhill to both its ends by relaxations in short steps, and gave the vibrations, by differences of its forces. Its basis is def2-SVP on H to F, and def2-TZVP on heavier atoms without the main groups' f functions, with diffuse functions on N, chalcogens and halogens. Every structure, vibration and energy here is from DFT or beyond. ", "energies": "Final energies are single points by PySCF, in the def2-TZVPD basis with density fitting, in SMD's continuum of water at 25 °C, with SMD18's radii for Br and I and at least 2 Å for each metal. Elements past Kr have def2's scalar-relativistic core potentials, and there is no other relativity, no spin–orbit coupling and no counterpoise correction. The second continuum is C-PCM, with 1.2 times the van der Waals radii (1.32 Å for H, and at least 2.4 Å for metals) and no surface tensions. The values in a vacuum are on the same structures. There most ions with two or more negative charges don't bind their last electrons, which only the basis holds in. CCSD(T) is a composite estimate of its basis limit in a vacuum, with ωB97M-V's solvation energy added: Hartree–Fock in quadruple zeta, MP2's correlation extrapolated from triple and quadruple zeta (both by PySCF), and Psi4's DLPNO-CCSD(T) less its local MP2 in triple zeta, with its normal cut-offs, but for a tight one on pairs and looser ones on triples. The bases are jun-cc-pV(n+d)Z for H, B to F and Al to Cl, cc-pwCVnZ for the d block, and aug-cc-pwCVnZ less its highest diffuse shell for the heavier p block, with core potentials from Cu on. The d block's outer cores and the heavier p block's d shells are correlated, and other cores are frozen. On 14 small reactions of ours, the local approximation was 0.014 eV (0.6% of their mean size) from canonical CCSD(T) on average, and at most 0.04 eV (3%), and bound every complex a little too weakly.", "charges_and_bond_orders": "Charges, Wiberg's bond orders (both in intrinsic atomic orbitals) and frontier levels are ωB97M-V's in SMD. Atoms are numbered by their lines in that point's own structure, and angles are in degrees.", "free_energies": "A free energy adds to each method's energy the zero-point and thermal terms of a rigid rotor and harmonic oscillator, with Grimme's free-rotor entropy for soft modes, at 1 mol/L. Each state is the lowest arrangement that was found for it, with no symmetry number or entropy of conformers, so values are for one bond. Changes of conformer and of hydrogen bonds, the moves of protons away from an intermediate's centre or within the reactants' and products' complexes, and a metal's uptake of water are all taken to be fast.", "barriers_and_rates": "The barrier is the largest rise in free energy along the path, from the separate reactants, their complex, or any intermediate that is reached before that rise's top. B3LYP-D4, with estimated thermal terms, judges which minima off the path are so reached. But where such a minimum seemed deep enough to raise the barrier, and its way in lay within about 30 kJ/mol of that top, ωB97M-V at 25 °C settles it for all methods. Every method's barrier is along the path that is lowest by ωB97M-V, which needn't be its own lowest. Rates are Eyring's, with no tunnelling or recrossing. The continuum is that of pure water at 25 °C at every temperature, which is a rough stand-in for a hot or concentrated bath, and its own entropy is counted in the energy. Bringing molecules together costs a gas's entropy here, so a barrier from the separate reactants probably grows too fast with temperature, by roughly 15 kJ/mol in 100 K, and these rates give no reliable activation energy."}, "known_errors": "These calculations missed their check against measurements, in every method. On 31 measured rates of molecules in water, ωB97M-V's barriers are 13 kJ/mol (17%) off on average, which is over a hundredfold in rate. It orders 49 of 53 clearly different pairs of molecules' rates rightly, but its differences are about as far off as the measured ones are large. Against 19 etch rates of Si, Ge and their compounds, each taken as one site's barrier, it's 27 kJ/mol (30%) off, and orders only 16 of 21 clear pairs rightly, so it doesn't predict selectivities. Its 22 activation energies are 30 kJ/mol (51%) too low on average. No molecule tested an oxidation, fluoride's attack on Si, or any bond of Si or Ge but Si–O, and nothing tested HfO₂, ZrO₂, a low-k film or any III–V compound but AlN. For Si–O bonds, ωB97M-V's barriers are 13 kJ/mol (19%) too high on average for four methylsiloxanes with H₃O⁺ and OH⁻, but 30 (30%) too low against six etch rates of silica. In our own tests, three new searches in place of the one, with an earlier and less thorough way of following them up, moved 102 barriers by 4 kJ/mol (6%) on average, 13 of them by over 10, and by at most 26. Converging and vibrating the structures again in a triple-zeta basis on every atom moved 21 smaller cases' barriers by 1.2 kJ/mol (1.4%) on average, and by at most 4. The forces leave out the grid's response. Adding it, on a finer grid, moved 34 structures' free energies by 0.3 kJ/mol on average (0.4% of a typical barrier), and by at most 3.", "separate_reactants": {"about": "The zero of every level is the cluster alone at 1 mol/L, and the etchant together with its waters at 1 mol/L, each in the continuum.", "cluster": {"centre": "Si6", "centre's_charge": 2.18, "centre's_neighbours": [{"atoms": "Si6–O5", "group": "O(S), which leaves", "length_ang": 1.633, "bond_order": 0.69, "charge": -0.94, "hydrogen_bonds_accepted": 0}, {"atoms": "Si6–F7", "group": "F", "length_ang": 1.571, "bond_order": 0.69, "charge": -0.55, "hydrogen_bonds_accepted": 0, "angle_from_the_leaving_atom": 111}, {"atoms": "Si6–F8", "group": "F", "length_ang": 1.572, "bond_order": 0.69, "charge": -0.55, "hydrogen_bonds_accepted": 0, "angle_from_the_leaving_atom": 111}, {"atoms": "Si6–F9", "group": "F", "length_ang": 1.569, "bond_order": 0.69, "charge": -0.55, "hydrogen_bonds_accepted": 0, "angle_from_the_leaving_atom": 107}], "highest_filled_eV": -12.368, "lowest_empty_eV": 0.474}, "etchant_with_its_waters": {"molecules": "HF + 3 H₂O", "highest_filled_eV": -11.694}}, "mechanism": "associative: the centre takes a new group, and the bond breaks afterwards", "lowest_path_found": [{"point": "the reactants' complex", "molecules": "SiSO₄F₃⁻ + HF + H₃O⁺ + 2 H₂O", "free_energy_at_25_C_kJ_per_mol": {"ωB97M-V": -37.0, "PBE0-D3(BJ)": -42.2, "r²SCAN-D4": -44.9, "LC-ωPBE-D3(BJ)": -38.5, "ωB97M-V in C-PCM": -21.8}, "energy_without_thermal_terms_by_ωB97M-V_kJ_per_mol": -93.5, "centre": "Si6", "centre's_charge": 2.13, "centre's_neighbours": [{"atoms": "Si6–O5", "group": "O(S), which leaves", "length_ang": 1.615, "bond_order": 0.74, "charge": -0.96, "hydrogen_bonds_accepted": 0}, {"atoms": "Si6–F7", "group": "F", "length_ang": 1.578, "bond_order": 0.67, "charge": -0.56, "hydrogen_bonds_accepted": 0, "angle_from_the_leaving_atom": 114}, {"atoms": "Si6–F8", "group": "F", "length_ang": 1.584, "bond_order": 0.66, "charge": -0.56, "hydrogen_bonds_accepted": 0, "angle_from_the_leaving_atom": 111}, {"atoms": "Si6–F9", "group": "F", "length_ang": 1.576, "bond_order": 0.67, "charge": -0.56, "hydrogen_bonds_accepted": 0, "angle_from_the_leaving_atom": 109}]}, {"point": "saddle 1", "what": "Between the two ends of its descents, Si6–F10 forms, H18 moves from F10 to O12 and H20 moves from O13 to O11.", "unstable_mode_per_cm": "200i", "that_mode_mostly_changes": ["Si6–F10"], "free_energy_at_25_C_kJ_per_mol": {"ωB97M-V": -17.7, "PBE0-D3(BJ)": -19.3, "r²SCAN-D4": -27.5, "LC-ωPBE-D3(BJ)": -18.0, "ωB97M-V in C-PCM": 6.8}, "energy_without_thermal_terms_by_ωB97M-V_kJ_per_mol": -82.4, "centre": "Si6", "centre's_charge": 2.09, "centre's_neighbours": [{"atoms": "Si6–O5", "group": "O(S), which leaves", "length_ang": 1.629, "bond_order": 0.71, "charge": -0.96, "hydrogen_bonds_accepted": 0}, {"atoms": "Si6–F7", "group": "F", "length_ang": 1.584, "bond_order": 0.66, "charge": -0.56, "hydrogen_bonds_accepted": 0, "angle_from_the_leaving_atom": 113}, {"atoms": "Si6–F8", "group": "F", "length_ang": 1.586, "bond_order": 0.66, "charge": -0.56, "hydrogen_bonds_accepted": 0, "angle_from_the_leaving_atom": 121}, {"atoms": "Si6–F9", "group": "F", "length_ang": 1.611, "bond_order": 0.62, "charge": -0.59, "hydrogen_bonds_accepted": 0, "angle_from_the_leaving_atom": 103}, {"atoms": "Si6–F10", "group": "F", "length_ang": 2.284, "bond_order": 0.19, "charge": -0.58, "hydrogen_bonds_accepted": 2, "angle_from_the_leaving_atom": 81}], "other_changing_bonds": [{"atoms": "F10–H18", "length_ang": 1.363, "bond_order": 0.23}, {"atoms": "O11–H20", "length_ang": 1.399, "bond_order": 0.27}, {"atoms": "O12–H18", "length_ang": 1.061, "bond_order": 0.58}, {"atoms": "O13–H20", "length_ang": 1.076, "bond_order": 0.56}]}, {"point": "intermediate 1", "what": "an adduct", "molecules": "SiHSO₄F₄⁻ + H₃O⁺ + 2 H₂O", "free_energy_at_25_C_kJ_per_mol": {"ωB97M-V": -65.6, "PBE0-D3(BJ)": -65.1, "r²SCAN-D4": -69.5, "LC-ωPBE-D3(BJ)": -66.1, "ωB97M-V in C-PCM": -44.0}, "energy_without_thermal_terms_by_ωB97M-V_kJ_per_mol": -128.9, "centre": "Si6", "centre's_charge": 2.08, "centre's_neighbours": [{"atoms": "Si6–O5", "group": "O(S), which leaves", "length_ang": 1.823, "bond_order": 0.47, "charge": -0.94, "hydrogen_bonds_accepted": 0}, {"atoms": "Si6–F7", "group": "F", "length_ang": 1.654, "bond_order": 0.57, "charge": -0.62, "hydrogen_bonds_accepted": 0, "angle_from_the_leaving_atom": 176}, {"atoms": "Si6–F8", "group": "F", "length_ang": 1.615, "bond_order": 0.62, "charge": -0.59, "hydrogen_bonds_accepted": 0, "angle_from_the_leaving_atom": 89}, {"atoms": "Si6–F9", "group": "F", "length_ang": 1.629, "bond_order": 0.59, "charge": -0.58, "hydrogen_bonds_accepted": 1, "angle_from_the_leaving_atom": 85}, {"atoms": "Si6–F10", "group": "F", "length_ang": 1.616, "bond_order": 0.62, "charge": -0.59, "hydrogen_bonds_accepted": 0, "angle_from_the_leaving_atom": 90}]}, {"point": "held point 1", "what": "No lower saddle was found for this part, in which Si6–O5 breaks and H21 moves from O13 to O12. In its place this is the structure relaxed with O5–Si6 held apart, from which DFT falls to the bonded side when it's let go.", "force_left_on_that_bond_eV_per_ang": 0.11, "free_energy_at_25_C_kJ_per_mol": {"ωB97M-V": -52.1, "PBE0-D3(BJ)": -54.4, "r²SCAN-D4": -57.5, "LC-ωPBE-D3(BJ)": -52.0, "ωB97M-V in C-PCM": -28.8}, "energy_without_thermal_terms_by_ωB97M-V_kJ_per_mol": -106.3, "centre": "Si6", "centre's_charge": 2.21, "centre's_neighbours": [{"atoms": "Si6–O5", "group": "O(S), which leaves", "length_ang": 3.366, "bond_order": 0, "charge": -0.98, "hydrogen_bonds_accepted": 1}, {"atoms": "Si6–F7", "group": "F", "length_ang": 1.57, "bond_order": 0.68, "charge": -0.56, "hydrogen_bonds_accepted": 0, "angle_from_the_leaving_atom": 72}, {"atoms": "Si6–F8", "group": "F", "length_ang": 1.575, "bond_order": 0.68, "charge": -0.56, "hydrogen_bonds_accepted": 0, "angle_from_the_leaving_atom": 176}, {"atoms": "Si6–F9", "group": "F", "length_ang": 1.57, "bond_order": 0.68, "charge": -0.56, "hydrogen_bonds_accepted": 0, "angle_from_the_leaving_atom": 75}, {"atoms": "Si6–F10", "group": "F", "length_ang": 1.571, "bond_order": 0.68, "charge": -0.56, "hydrogen_bonds_accepted": 0, "angle_from_the_leaving_atom": 68}]}, {"point": "the products' complex", "molecules": "SiH₂OF₄ + HSO₄⁻ + H₃O⁺ + H₂O", "free_energy_at_25_C_kJ_per_mol": {"ωB97M-V": -63.3, "PBE0-D3(BJ)": -63.8, "r²SCAN-D4": -65.6, "LC-ωPBE-D3(BJ)": -64.3, "ωB97M-V in C-PCM": -35.6}, "energy_without_thermal_terms_by_ωB97M-V_kJ_per_mol": -132.2, "centre": "Si6", "centre's_charge": 2.1, "centre's_neighbours": [{"atoms": "Si6–O5", "group": "O(S), which leaves", "length_ang": 3.717, "bond_order": 0, "charge": -0.98, "hydrogen_bonds_accepted": 1}, {"atoms": "Si6–F7", "group": "F", "length_ang": 1.615, "bond_order": 0.62, "charge": -0.59, "hydrogen_bonds_accepted": 0}, {"atoms": "Si6–F8", "group": "F", "length_ang": 1.612, "bond_order": 0.62, "charge": -0.59, "hydrogen_bonds_accepted": 0}, {"atoms": "Si6–F9", "group": "F", "length_ang": 1.649, "bond_order": 0.58, "charge": -0.62, "hydrogen_bonds_accepted": 0}, {"atoms": "Si6–F10", "group": "F", "length_ang": 1.632, "bond_order": 0.59, "charge": -0.58, "hydrogen_bonds_accepted": 1}, {"atoms": "Si6–O11", "group": "OH₂", "length_ang": 1.838, "bond_order": 0.45, "charge": -0.71, "hydrogen_bonds_accepted": 0}]}], "barrier": {"at_25_C_kJ_per_mol": {"ωB97M-V": 19.3, "PBE0-D3(BJ)": 22.9, "r²SCAN-D4": 17.4, "LC-ωPBE-D3(BJ)": 20.5, "ωB97M-V in C-PCM": 28.6}, "range_over_the_methods_kJ_per_mol": 11.2, "that_range_as_percent_of_ωB97M-V's_barrier": 58, "by_ωB97M-V_it_runs": "from the reactants' complex to saddle 1", "its_parts_by_ωB97M-V_kJ_per_mol": {"energy_in_a_vacuum": 48.4, "the_continuum": -37.2, "zero_point_energy": 3.0, "thermal_enthalpy": -4.3, "minus_T_times_entropy": 9.4}, "the_same_rise_by_the_structures'_B3LYP-D4_kJ_per_mol": 23.6}, "rates": [{"celsius": 25, "barrier_by_ωB97M-V_kJ_per_mol": 19.3, "log10_of_the_rate_per_second_with_1_mol_per_L_of_etchant": {"ωB97M-V": 9.4, "PBE0-D3(BJ)": 8.8, "r²SCAN-D4": 9.7, "LC-ωPBE-D3(BJ)": 9.2, "ωB97M-V in C-PCM": 7.8}, "log10_of_the_dilute_rate_constant_from_the_separate_reactants_by_ωB97M-V_L_per_mol_s": "so high that the reactants' meeting would limit it"}, {"celsius": 80, "barrier_by_ωB97M-V_kJ_per_mol": 20.7, "log10_of_the_rate_per_second_with_1_mol_per_L_of_etchant": {"ωB97M-V": 9.8, "PBE0-D3(BJ)": 9.3, "r²SCAN-D4": 10.1, "LC-ωPBE-D3(BJ)": 9.6, "ωB97M-V in C-PCM": 8.4}}], "another_path": {"mechanism": "associative: the centre takes a new group, and the bond breaks afterwards", "points": ["the reactants' complex", "saddle 1", "intermediate 1", {"point": "saddle 2", "what": "Between the two ends of its descents, Si6–O12 forms and H14 moves from O12 to O4.", "unstable_mode_per_cm": "70i", "that_mode_mostly_changes": ["Si6–O12"], "free_energy_at_25_C_kJ_per_mol": {"ωB97M-V": -50.9, "PBE0-D3(BJ)": -46.8, "r²SCAN-D4": -52.7, "LC-ωPBE-D3(BJ)": -49.6, "ωB97M-V in C-PCM": -28.5}, "energy_without_thermal_terms_by_ωB97M-V_kJ_per_mol": -114.4, "centre": "Si6", "centre's_charge": 2.06, "centre's_neighbours": [{"atoms": "Si6–O5", "group": "O(S), which leaves", "length_ang": 1.849, "bond_order": 0.46, "charge": -0.93, "hydrogen_bonds_accepted": 0}, {"atoms": "Si6–F7", "group": "F", "length_ang": 1.654, "bond_order": 0.57, "charge": -0.62, "hydrogen_bonds_accepted": 0, "angle_from_the_leaving_atom": 174}, {"atoms": "Si6–F8", "group": "F", "length_ang": 1.612, "bond_order": 0.6, "charge": -0.6, "hydrogen_bonds_accepted": 0, "angle_from_the_leaving_atom": 90}, {"atoms": "Si6–F9", "group": "F", "length_ang": 1.624, "bond_order": 0.6, "charge": -0.6, "hydrogen_bonds_accepted": 0, "angle_from_the_leaving_atom": 88}, {"atoms": "Si6–F10", "group": "F", "length_ang": 1.624, "bond_order": 0.6, "charge": -0.6, "hydrogen_bonds_accepted": 0, "angle_from_the_leaving_atom": 86}, {"atoms": "Si6–O12", "group": "OH₂", "length_ang": 2.906, "bond_order": 0.06, "charge": -0.69, "hydrogen_bonds_accepted": 1, "angle_from_the_leaving_atom": 84}], "other_changing_bonds": [{"atoms": "O4–H14", "length_ang": 1.059, "bond_order": 0.6}, {"atoms": "O12–H14", "length_ang": 1.435, "bond_order": 0.23}], "other_imaginary_modes_counted_as_real_per_cm": ["10i"]}, {"point": "intermediate 2", "what": "an adduct", "molecules": "SiH₃SO₅F₄⁻ + H₃O⁺ + H₂O", "free_energy_at_25_C_kJ_per_mol": {"ωB97M-V": -66.7, "PBE0-D3(BJ)": -55.2, "r²SCAN-D4": -63.9, "LC-ωPBE-D3(BJ)": -64.5, "ωB97M-V in C-PCM": -37.9}, "energy_without_thermal_terms_by_ωB97M-V_kJ_per_mol": -143.7, "centre": "Si6", "centre's_charge": 2.0, "centre's_neighbours": [{"atoms": "Si6–O5", "group": "O(S), which leaves", "length_ang": 1.906, "bond_order": 0.4, "charge": -0.92, "hydrogen_bonds_accepted": 0}, {"atoms": "Si6–F7", "group": "F", "length_ang": 1.662, "bond_order": 0.55, "charge": -0.63, "hydrogen_bonds_accepted": 0, "angle_from_the_leaving_atom": 177}, {"atoms": "Si6–F8", "group": "F", "length_ang": 1.658, "bond_order": 0.56, "charge": -0.63, "hydrogen_bonds_accepted": 0, "angle_from_the_leaving_atom": 89}, {"atoms": "Si6–F9", "group": "F", "length_ang": 1.658, "bond_order": 0.54, "charge": -0.63, "hydrogen_bonds_accepted": 0, "angle_from_the_leaving_atom": 85}, {"atoms": "Si6–F10", "group": "F", "length_ang": 1.689, "bond_order": 0.5, "charge": -0.62, "hydrogen_bonds_accepted": 1, "angle_from_the_leaving_atom": 88}, {"atoms": "Si6–O12", "group": "OH₂", "length_ang": 1.878, "bond_order": 0.4, "charge": -0.68, "hydrogen_bonds_accepted": 0, "angle_from_the_leaving_atom": 86}]}, {"point": "saddle 3", "what": "Between the two ends of its descents, Si6–O5 breaks and H16 moves from O13 to O11.", "unstable_mode_per_cm": "49i", "that_mode_mostly_changes": ["O5–Si6"], "free_energy_at_25_C_kJ_per_mol": {"ωB97M-V": -53.8, "PBE0-D3(BJ)": -50.0, "r²SCAN-D4": -57.8, "LC-ωPBE-D3(BJ)": -51.8, "ωB97M-V in C-PCM": -30.8}, "energy_without_thermal_terms_by_ωB97M-V_kJ_per_mol": -122.5, "centre": "Si6", "centre's_charge": 2.08, "centre's_neighbours": [{"atoms": "Si6–O5", "group": "O(S), which leaves", "length_ang": 2.922, "bond_order": 0.06, "charge": -0.96, "hydrogen_bonds_accepted": 1}, {"atoms": "Si6–F7", "group": "F", "length_ang": 1.659, "bond_order": 0.56, "charge": -0.58, "hydrogen_bonds_accepted": 1, "angle_from_the_leaving_atom": 92}, {"atoms": "Si6–F8", "group": "F", "length_ang": 1.605, "bond_order": 0.62, "charge": -0.59, "hydrogen_bonds_accepted": 0, "angle_from_the_leaving_atom": 170}, {"atoms": "Si6–F9", "group": "F", "length_ang": 1.63, "bond_order": 0.59, "charge": -0.59, "hydrogen_bonds_accepted": 1, "angle_from_the_leaving_atom": 71}, {"atoms": "Si6–F10", "group": "F", "length_ang": 1.62, "bond_order": 0.61, "charge": -0.59, "hydrogen_bonds_accepted": 0, "angle_from_the_leaving_atom": 72}, {"atoms": "Si6–O12", "group": "OH₂", "length_ang": 1.852, "bond_order": 0.44, "charge": -0.69, "hydrogen_bonds_accepted": 0, "angle_from_the_leaving_atom": 77}], "other_changing_bonds": [{"atoms": "O11–H16", "length_ang": 1.073, "bond_order": 0.57}, {"atoms": "O13–H16", "length_ang": 1.41, "bond_order": 0.26}]}, "the products' complex"], "barrier_at_25_C_kJ_per_mol": {"ωB97M-V": 19.3, "PBE0-D3(BJ)": 22.9, "r²SCAN-D4": 17.4, "LC-ωPBE-D3(BJ)": 20.5, "ωB97M-V in C-PCM": 28.6}}, "other_minima": [{"point": "intermediate 3", "what": "an adduct", "molecules": "SiH₂SO₅F₃⁻ + F⁻ + 2 H₃O⁺", "free_energy_at_25_C_kJ_per_mol": {"ωB97M-V": -28.7, "PBE0-D3(BJ)": -31.6, "r²SCAN-D4": -36.4, "LC-ωPBE-D3(BJ)": -33.4, "ωB97M-V in C-PCM": -0.1}, "energy_without_thermal_terms_by_ωB97M-V_kJ_per_mol": -101.8, "centre": "Si6", "centre's_charge": 2.05, "centre's_neighbours": [{"atoms": "Si6–O5", "group": "O(S), which leaves", "length_ang": 1.672, "bond_order": 0.64, "charge": -0.95, "hydrogen_bonds_accepted": 0}, {"atoms": "Si6–F7", "group": "F", "length_ang": 1.646, "bond_order": 0.58, "charge": -0.61, "hydrogen_bonds_accepted": 0, "angle_from_the_leaving_atom": 96}, {"atoms": "Si6–F8", "group": "F", "length_ang": 1.612, "bond_order": 0.62, "charge": -0.58, "hydrogen_bonds_accepted": 0, "angle_from_the_leaving_atom": 121}, {"atoms": "Si6–F9", "group": "F", "length_ang": 1.614, "bond_order": 0.62, "charge": -0.59, "hydrogen_bonds_accepted": 0, "angle_from_the_leaving_atom": 120}, {"atoms": "Si6–O12", "group": "OH₂", "length_ang": 1.881, "bond_order": 0.41, "charge": -0.7, "hydrogen_bonds_accepted": 0, "angle_from_the_leaving_atom": 84}]}], "ways_into_side_wells": [{"from": "the reactants' complex", "to": "intermediate 3", "point": "held point 2", "what": "No lower saddle was found for this part, in which Si6–O12 forms. In its place this is the structure relaxed with Si6–O12 held apart, from which DFT falls to the bonded side when it's let go.", "force_left_on_that_bond_eV_per_ang": 0.06, "free_energy_at_25_C_kJ_per_mol": {"ωB97M-V": -13.9, "PBE0-D3(BJ)": -19.9, "r²SCAN-D4": -23.0, "LC-ωPBE-D3(BJ)": -17.3, "ωB97M-V in C-PCM": 9.6}, "energy_without_thermal_terms_by_ωB97M-V_kJ_per_mol": -70.2, "centre": "Si6", "centre's_charge": 2.14, "centre's_neighbours": [{"atoms": "Si6–O5", "group": "O(S), which leaves", "length_ang": 1.615, "bond_order": 0.74, "charge": -0.96, "hydrogen_bonds_accepted": 0}, {"atoms": "Si6–F7", "group": "F", "length_ang": 1.582, "bond_order": 0.67, "charge": -0.56, "hydrogen_bonds_accepted": 0, "angle_from_the_leaving_atom": 111}, {"atoms": "Si6–F8", "group": "F", "length_ang": 1.575, "bond_order": 0.68, "charge": -0.56, "hydrogen_bonds_accepted": 0, "angle_from_the_leaving_atom": 109}, {"atoms": "Si6–F9", "group": "F", "length_ang": 1.576, "bond_order": 0.67, "charge": -0.56, "hydrogen_bonds_accepted": 0, "angle_from_the_leaving_atom": 113}, {"atoms": "Si6–O12", "group": "OH₂", "length_ang": 3.368, "bond_order": 0, "charge": -0.82, "hydrogen_bonds_accepted": 0, "angle_from_the_leaving_atom": 75}]}, {"from": "intermediate 2", "to": "intermediate 3", "point": "saddle 4", "what": "Between the two ends of its descents, Si6–F10 breaks and H14 moves from O4 to F10.", "unstable_mode_per_cm": "169i", "that_mode_mostly_changes": ["O4–H14", "F10–H14"], "free_energy_at_25_C_kJ_per_mol": {"ωB97M-V": -13.2, "PBE0-D3(BJ)": -10.0, "r²SCAN-D4": -19.4, "LC-ωPBE-D3(BJ)": -14.4, "ωB97M-V in C-PCM": 17.4}, "energy_without_thermal_terms_by_ωB97M-V_kJ_per_mol": -80.5, "centre": "Si6", "centre's_charge": 2.03, "centre's_neighbours": [{"atoms": "Si6–O5", "group": "O(S), which leaves", "length_ang": 1.722, "bond_order": 0.57, "charge": -0.95, "hydrogen_bonds_accepted": 0}, {"atoms": "Si6–F7", "group": "F", "length_ang": 1.635, "bond_order": 0.59, "charge": -0.6, "hydrogen_bonds_accepted": 0, "angle_from_the_leaving_atom": 157}, {"atoms": "Si6–F8", "group": "F", "length_ang": 1.636, "bond_order": 0.59, "charge": -0.6, "hydrogen_bonds_accepted": 0, "angle_from_the_leaving_atom": 92}, {"atoms": "Si6–F9", "group": "F", "length_ang": 1.611, "bond_order": 0.61, "charge": -0.6, "hydrogen_bonds_accepted": 0, "angle_from_the_leaving_atom": 100}, {"atoms": "Si6–F10", "group": "FH", "length_ang": 2.595, "bond_order": 0.09, "charge": -0.53, "hydrogen_bonds_accepted": 1, "angle_from_the_leaving_atom": 79}, {"atoms": "Si6–O12", "group": "OH₂", "length_ang": 1.82, "bond_order": 0.46, "charge": -0.68, "hydrogen_bonds_accepted": 0, "angle_from_the_leaving_atom": 83}], "other_changing_bonds": [{"atoms": "O4–H14", "length_ang": 1.231, "bond_order": 0.39}, {"atoms": "F10–H14", "length_ang": 1.116, "bond_order": 0.42}]}], "net_reaction": {"about": "That bond's reaction with the neutral reagent, between separate molecules in the continuum with no explicit water, each at 1 mol/L but for water, which is pure. Against eight measured equilibria, ωB97M-V's net reactions are 28 kJ/mol (109%) too favourable for the four in which HF replaces a borate's OH, and 6 (47%) off on average for the rest. Against the NBS tables (Wagman et al., J. Phys. Chem. Ref. Data 11, Suppl. 2, 1982), ωB97M-V in SMD hydrates a lone HF 14 kJ/mol (43%) too weakly, and a water 4 kJ/mol (16%) too strongly, which by itself makes the side with HF too high.", "smiles": "F + O=S(=O)(O)O[Si](F)(F)F >> F[Si](F)(F)F + O=S(=O)(O)O", "free_energy_at_25_C_kJ_per_mol": {"ωB97M-V": -61.4, "PBE0-D3(BJ)": -60.6, "r²SCAN-D4": -63.9, "LC-ωPBE-D3(BJ)": -58.8, "CCSD(T)": -62.6, "ωB97M-V in C-PCM": -57.4}, "energy_without_thermal_terms_by_ωB97M-V_kJ_per_mol": -54.9}, "other_saddles_or_held_points": {"about": "These are the structures' own B3LYP-D4 energies, with no thermal terms, above the reactants' complex. None is on the paths above.", "list": [{"between": ["intermediate 1", "an adduct"], "is_a_saddle": true, "energy_kJ_per_mol": 11.0, "changing_bonds_ang": ["O–H 1.22", "O–H 1.20"]}]}, "starts_in_the_search": 8993, "series": ["SiF₃ bound to a glass's dopant through O, in which what changes is the group that leaves", "SiF₃–OSO₂OH with each etchant"], "structures_ang": {"the separate cluster": ["O 1.394 1.017 0.937", "S 0.072 1.256 0.472", "O -0.309 2.484 -0.131", "O -0.877 0.892 1.655", "O -0.289 0.121 -0.589", "Si 0.321 -1.366 -0.879", "F 1.748 -1.266 -1.529", "F 0.421 -2.199 0.450", "F -0.664 -2.067 -1.879", "H -1.816 1.128 1.492"], "the reactants' complex": ["O 2.014 0.171 -1.150", "S 1.214 -0.961 -1.597", "O 1.560 -1.482 -2.891", "O 0.994 -1.973 -0.573", "O -0.292 -0.318 -1.800", "Si -0.797 1.207 -1.637", "F -0.679 1.764 -0.165", "F 0.056 2.183 -2.548", "F -2.286 1.315 -2.139", "F 0.566 0.364 2.788", "O -2.581 -0.421 0.249", "O 2.197 1.304 1.336", "O -0.612 -1.470 1.458", "H 0.028 -1.702 0.719", "H 1.305 0.780 2.149", "H -3.165 -1.082 -0.158", "H -3.157 0.113 0.821", "H 3.096 1.152 1.671", "H 2.155 0.865 0.452", "H -1.447 -1.054 1.003", "H -0.170 -0.753 2.013"], "saddle 1": ["O -0.800 -1.350 -1.640", "S -1.363 -1.719 -0.348", "O -1.832 -3.077 -0.258", "O -2.290 -0.724 0.190", "O -0.118 -1.623 0.692", "Si 1.497 -1.481 0.525", "F 2.263 -1.481 1.912", "F 2.113 -0.572 -0.620", "F 1.921 -2.929 -0.039", "F 1.025 0.624 1.279", "O -0.324 1.264 -2.358", "O -1.281 0.930 1.940", "O 0.995 2.326 -0.552", "H -0.531 0.331 -2.113", "H 1.071 1.645 0.207", "H -1.181 1.705 -2.477", "H -1.771 0.309 1.309", "H -0.249 0.805 1.728", "H -1.458 0.632 2.852", "H 0.421 1.875 -1.343", "H 1.892 2.508 -0.885"], "intermediate 1": ["O -0.023 -1.404 -1.843", "S 0.208 -1.844 -0.471", "O 0.924 -3.078 -0.318", "O -1.148 -2.005 0.241", "O 0.891 -0.677 0.225", "Si 1.897 -0.507 1.735", "F 2.795 -0.249 3.100", "F 3.174 -1.049 0.909", "F 1.499 1.070 1.652", "F 0.933 -1.563 2.489", "O -0.545 2.067 -0.058", "O -2.452 0.107 0.416", "O 0.008 1.161 -2.342", "H -1.716 -1.096 0.292", "H -0.224 1.607 -1.423", "H 0.191 1.856 0.550", "H -0.717 3.019 0.030", "H -3.133 0.163 -0.274", "H -1.859 0.883 0.273", "H -0.694 1.383 -2.983", "H -0.007 0.157 -2.201"], "held point 1": ["O 2.650 0.982 -0.206", "S 1.595 1.662 0.529", "O 1.975 2.898 1.183", "O 1.182 0.708 1.735", "O 0.376 1.831 -0.297", "Si -2.568 0.767 0.940", "F -1.706 -0.499 0.595", "F -3.988 0.288 1.421", "F -1.902 1.594 2.097", "F -2.749 1.666 -0.335", "O 1.054 -1.835 1.001", "O -0.216 0.357 -2.277", "O 0.325 -1.969 -1.630", "H 1.117 -0.252 1.442", "H 0.422 -2.311 1.567", "H -0.450 -2.550 -1.701", "H 1.909 -2.270 1.157", "H 0.062 0.962 -1.490", "H 0.323 0.603 -3.049", "H 0.578 -1.971 -0.671", "H 0.009 -0.661 -2.012"], "the products' complex": ["O 0.196 2.056 -2.119", "S 1.556 1.278 -1.782", "O 2.543 1.967 -2.574", "O 1.345 -0.117 -2.198", "O 1.752 1.395 -0.335", "Si -1.499 1.088 1.443", "F -1.946 -0.158 2.366", "F -0.835 2.440 2.021", "F -3.018 1.727 1.450", "F -1.497 0.928 -0.181", "O 0.186 0.355 1.483", "O 0.375 -2.270 1.211", "O -0.132 -1.979 -1.292", "H 0.441 -1.191 -1.622", "H -0.541 1.720 -1.564", "H 0.261 -0.645 1.446", "H 0.843 0.731 0.821", "H -0.265 -2.808 1.709", "H 1.250 -2.650 1.396", "H -1.072 -1.732 -1.384", "H 0.058 -2.136 -0.297"], "saddle 2": ["O 0.539 -1.205 -1.840", "S 0.246 -2.181 -0.798", "O 0.304 -3.548 -1.229", "O -1.182 -1.926 -0.259", "O 1.178 -1.987 0.377", "Si 1.524 -0.700 1.658", "F 1.653 0.493 2.796", "F 3.023 -1.273 1.810", "F 1.479 0.403 0.467", "F 0.525 -1.549 2.617", "O -1.152 2.412 -0.363", "O -1.215 0.125 1.150", "O 0.294 1.342 -2.149", "H -1.268 -1.034 0.307", "H -0.315 1.794 -1.439", "H -0.702 3.157 0.072", "H -1.995 2.769 -0.692", "H -1.892 0.124 1.844", "H -1.292 0.981 0.665", "H -0.113 1.459 -3.028", "H 0.363 0.345 -1.966"], "intermediate 2": ["O 2.422 -1.201 -2.690", "S 1.464 -0.589 -1.820", "O 0.178 -1.267 -1.733", "O 1.207 0.854 -2.425", "O 2.044 -0.360 -0.460", "Si 1.521 0.748 1.000", "F 1.014 1.643 2.305", "F 2.592 1.892 0.459", "F 2.654 -0.095 1.867", "F 0.273 1.331 0.021", "O -2.181 -0.310 -1.255", "O 0.321 -0.624 1.454", "O -2.281 -0.095 1.282", "H 0.696 1.389 -1.773", "H -1.257 -0.681 -1.451", "H -2.539 0.791 1.592", "H -2.287 -0.227 -0.231", "H -0.658 -0.418 1.456", "H 0.535 -1.120 2.262", "H -2.875 -0.720 1.731", "H -2.843 -0.942 -1.591"], "saddle 3": ["O 1.074 2.068 2.703", "S 1.253 0.987 1.771", "O 2.577 0.925 1.140", "O 1.121 -0.321 2.687", "O 0.208 0.867 0.741", "Si 0.807 -1.134 -1.302", "F -0.680 -1.849 -1.128", "F 1.387 -2.100 -2.444", "F 1.261 -1.702 0.157", "F 0.139 0.152 -2.026", "O -2.359 1.028 0.901", "O 2.381 -0.164 -1.207", "O -3.104 -0.557 -0.856", "H 1.180 -1.124 2.130", "H -1.343 1.008 0.891", "H -2.706 0.376 0.124", "H -2.641 1.938 0.696", "H 2.538 0.495 -1.908", "H 2.567 0.285 -0.314", "H -2.301 -1.073 -1.077", "H -3.359 -0.106 -1.678"], "intermediate 3": ["O -0.473 1.850 1.118", "S -0.912 1.857 -0.283", "O -2.138 2.577 -0.509", "O 0.165 2.223 -1.207", "O -1.145 0.317 -0.641", "Si -1.960 -0.924 0.129", "F -3.177 0.019 0.711", "F -2.968 -1.886 -0.682", "F -1.493 -1.396 1.600", "F 1.740 -1.165 -0.055", "O 2.060 0.555 -1.769", "O -0.591 -1.995 -0.590", "O 1.461 0.288 1.899", "H 1.607 -0.378 1.105", "H 1.984 -0.205 -1.054", "H 2.928 0.990 -1.673", "H 1.337 1.244 -1.561", "H 0.364 -1.719 -0.382", "H -0.662 -2.957 -0.464", "H 1.160 -0.218 2.677", "H 0.712 0.924 1.632"], "held point 2": ["O -1.021 1.503 1.302", "S -1.021 1.907 -0.101", "O -2.093 2.792 -0.464", "O 0.284 2.290 -0.613", "O -1.315 0.506 -0.910", "Si -2.321 -0.714 -0.581", "F -3.752 -0.174 -0.181", "F -2.482 -1.598 -1.874", "F -1.833 -1.622 0.612", "F 2.070 -1.009 0.728", "O 0.544 -0.293 2.431", "O 0.622 -2.165 -1.344", "O 2.532 0.948 -0.598", "H 2.741 0.683 -1.513", "H 1.228 -0.646 1.674", "H -0.023 -1.035 2.713", "H -0.054 0.399 2.013", "H 0.733 -1.519 -2.056", "H 1.130 -1.789 -0.597", "H 2.363 0.067 -0.017", "H 1.668 1.467 -0.622"], "saddle 4": ["O 1.878 -1.232 -2.725", "S 0.761 -0.779 -1.938", "O -0.422 -1.621 -1.995", "O 0.424 0.654 -2.257", "O 1.152 -0.777 -0.429", "Si 1.870 0.250 0.753", "F 1.957 1.511 1.789", "F 2.756 1.040 -0.372", "F 2.954 -0.766 1.376", "F 0.083 1.833 -0.265", "O -2.271 1.162 0.418", "O 0.450 -0.293 1.754", "O -1.630 -1.291 0.504", "H 0.207 1.345 -1.262", "H -1.366 1.533 0.154", "H -1.353 -1.591 -0.394", "H -2.153 0.134 0.436", "H -0.339 -0.773 1.340", "H 0.163 0.244 2.513", "H -2.208 -1.975 0.880", "H -2.912 1.393 -0.281"]}, "run_times": ["search by a learned potential (OrbMol-v2) plus a model of solvation, 3 runs (11 to 21 atoms): 125 to 1,247 s each on 16 vCPUs (AMD EPYC, Intel Xeon).", "convergence of saddles, with the descents to their ends, by B3LYP-D4 in C-PCM water, in PySCF, 10 runs (21 atoms): 407 to 2,266 s each on 8 vCPUs (AMD EPYC, Intel Xeon).", "relaxation of the lowest candidates by B3LYP-D4 in C-PCM water, in PySCF, 8 runs (21 atoms): 93 to 600 s each on 8 vCPUs (AMD EPYC, Intel Xeon).", "vibrations by B3LYP-D4 in C-PCM water, in PySCF, 13 runs (21 atoms): 427 to 1,185 s each on 16 vCPUs (AMD EPYC, Intel Xeon).", "def2-TZVPD single points in PySCF, in four functionals in SMD water, and in ωB97M-V also in C-PCM and a vacuum, 21 runs (2 to 21 atoms): 11 to 1,131 s each on 4 vCPUs (AMD EPYC, Intel Xeon).", "search by a learned potential (OrbMol-v2) plus a model of solvation, 4 runs (2 to 10 atoms): 11 to 242 s each on 4 vCPUs (AMD EPYC, Intel Xeon).", "relaxation of the lowest candidates by B3LYP-D4 in C-PCM water, in PySCF, 9 runs (2 to 11 atoms): 12 to 310 s each on 4 vCPUs (AMD EPYC, Intel Xeon).", "vibrations by B3LYP-D4 in C-PCM water, in PySCF, 6 runs (2 to 11 atoms): 7 to 216 s each on 4 vCPUs (AMD EPYC, Intel Xeon)."]}